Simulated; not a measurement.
{"formula": "GeO2", "space_group": "P6_222", "property": "orbital make-up of the electronic states", "method": {"name": "r²SCAN, with Löwdin's projections of the states", "program": "our DFT code", "known_error": "In our tests on 61 crystals, our DFT code and VASP agreed within 0.05 eV on a centre and 1 point on a share nine times in ten, but another choice of orbitals often changes a share by 10 to 60% of itself, and typically moves a centre by 0.1 eV, or by 0.3 for an early metal's d and 0.7 for a metal's p."}, "notes": ["Our DFT code projects the states on free atoms' orbitals, made orthogonal by Löwdin's method, and our own script averages over energy, so counts and shares are approximate.", "A shell's centre is the mean energy of the middle 80% of its filled states, over all its element's atoms, and its marks are the means around their 10% and 90% points. Its count includes its share of the bonds, so a formally empty shell has one too.", "What a shell has below the lowest energy that is counted, as in the 2s bands of N, O and F, is left out, so its count can be short.", "Energies are from the valence-band top, and states are counted down to −12 eV, or −17 for Ge 4s. A shell may have gaps between its marks, so its centre is a mean and needn't be a level. Weight in a distant band can pull a mark far out, and the centre too.", "The shares of the highest filled and the lowest empty state are means over any states that are degenerate with them. Those within 0.3 eV can differ, since a flatter band nearby can outweigh that state.", "The rest of the states lies in shells that aren't named, such as most elements' outer s, or in no orbital, as between the atoms.", "The remaining notes are on the crystal's structure and ground state.", "The gap in r²SCAN is typically 20 to 30% too narrow, by our tests."], "values": {"filled_shells": {"Ge 4s": {"electrons_per_atom": 0.5, "centre_eV": -7.65, "lower_mark_eV": -9.0, "upper_mark_eV": -4.7}, "Ge 4p": {"electrons_per_atom": 1.0, "centre_eV": -3.87, "lower_mark_eV": -6.4, "upper_mark_eV": -1.5}, "O 2p": {"electrons_per_atom": 5.1, "centre_eV": -1.92, "lower_mark_eV": -6.2, "upper_mark_eV": -0.3}}, "shares_within_0.3_eV_of_the_valence_band_top_percent": {"O 2p": 98, "the rest": 1}, "shares_within_0.3_eV_of_the_conduction_band_bottom_percent": {"Ge 4s": 61, "O 2p": 12, "Ge 4p": 3, "the rest": 24}, "shares_of_the_highest_filled_state_percent": {"O 2p": 99, "the rest": 1}, "shares_of_the_lowest_empty_state_percent": {"Ge 4s": 65, "O 2p": 10, "the rest": 25}}, "structure": {"cell": {"a": 5.369, "c": 5.888}, "sites": [["Ge", "3c", 0.5, 0, 0], ["O", "6j", 0.1994, 0.3988, 0.5]], "relaxed_in": "r²SCAN", "starting_structure": "a calculated one from the Alexandria database"}, "ground_state": {"method": "r²SCAN", "program": "our DFT code", "energy_above_hull_meV_per_atom": 134, "magnetic_order": "none"}, "notes_on_the_results": {"notes": ["The remaining notes are on the crystal's structure and ground state.", "The crystal lies 134 meV per atom above another structure of this formula, one from the Materials Project in space group P4_2/mnm."]}, "run_times": {"this_property": ["Our DFT code, r²SCAN single point with density of states (9 atoms, 180 k-points, 1,440-point k-mesh for the density of states): 9 s on 16 vCPUs (Intel Xeon)."]}}